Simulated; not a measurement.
{"formula": "ZnBeS2", "space_group": "Cm", "property": "second-order optical susceptibility", "method": {"name": "r²SCAN perturbation theory to third order, for the electrons at low frequency with the ions held", "program": "The DFT code, with our own scripts for the figures over directions", "known_error": "In our tests on 17 crystals with gaps over 1.5 eV in r²SCAN, a main entry was typically 15% from the one measured with infrared light and at worst 3 times it, in NaNO₂, and small entries were far rougher."}, "notes": ["The response has local fields but no excitons, and keeps r²SCAN's own gap, which is about 3.7 eV on its k-mesh, though a mesh can miss the band edges.", "d is half of χ⁽²⁾, in Voigt's notation with x along a, y along b and z normal to both. Symmetry, and Kleinman's at low frequency, gives the entries that aren't listed, and all change sign in the inverted crystal.", "A powder's d is Kurtz and Perry's root mean square over orientations, which ignores phase matching. The largest d is a size, without its sign.", "Miller's ratio is the powder's d over the cube of the mean linear susceptibility.", "The remaining notes are on the crystal's structure and ground state.", "The gap in r²SCAN is typically 20 to 30% too narrow, by our tests."], "values": {"powder_d_pm_per_V": 4.72, "largest_d_with_pump_and_harmonic_polarised_alike_pm_per_V": 7.35, "light_polarised_for_that_d": "at θ = 29° from z and φ = 180° from x", "d_pm_per_V": {"d11": 5.92, "d32": -4.54, "d13": -3.73, "d33": 3.42, "d31": 2.58, "d12": -2.28}, "refractive_indices_for_light_polarised": {"along b": 2.274, "at θ = 88° from z and φ = 0° from x": 2.277, "at θ = 2° from z and φ = 180° from x": 2.302}, "miller_ratio_pm_per_V": 0.063}, "structure": {"cell": {"a": 11.983, "b": 3.611, "c": 6.317, "beta": 99.55}, "sites": [["Zn", "2a", 0, 0, 0], ["Zn", "2a", 0.2434, 0, 0.7345], ["Be", "2a", 0.4926, 0, 0.4851], ["Be", "2a", 0.7488, 0, 0.2483], ["S", "2a", 0.1962, 0, 0.0763], ["S", "2a", 0.4392, 0, 0.7849], ["S", "2a", 0.6717, 0, 0.5272], ["S", "2a", 0.9284, 0, 0.3209]], "relaxed_in": "r²SCAN", "starting_structure": "a calculated one from the Alexandria database"}, "ground_state": {"method": "r²SCAN", "program": "dft", "energy_above_hull_meV_per_atom": 23, "magnetic_order": "none"}, "run_times": {"this_property": ["r²SCAN DFPT Raman tensors and χ⁽²⁾ with their ground state (8 atoms, 75 k-points, 486-point k-mesh for the density and further k-points of its own for the field's response): 2.3 min on 16 vCPUs (Intel Xeon)."]}}